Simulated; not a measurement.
{"formula": "WNi9Al2", "space_group": "P4/mmm", "property": "relaxed structure and formation energy", "method": {"name": "r²SCAN", "program": "dft", "known_error": "On alloys and other crystals with few anions or none in our tests, it missed measured formation enthalpies by 0.05 eV per atom and volumes by 1.5% on average. Its competing phases and elements may have used any of our builds. Put on one zero, their energies agreed within 0.13 meV per atom in nine of ten, but about one magnetic run in fifty ended in another state."}, "notes": ["A learned potential took the relaxation's first steps, and DFT finished it. No distortion of lower symmetry was looked for, except any that an order of spins or orbitals brings, so the crystal may be unstable against one.", "The values with spin–orbit coupling rest on a further run, with no atom moved. All the others leave it out.", "The hull is built from a list of measured and predicted phases of these elements, in the same method. Most of those were relaxed by a learned potential and then loosely by DFT, which in a few left the potential's cell as it was.", "In our tests the cohesive energies of 22 transition metals missed by 0.4 eV per atom on average, and a compound carries its elements' errors in proportion.", "The states at the Fermi level are averaged over about 0.1 eV.", "A label such as Ni1 counts that element's sites, in the structure's order.", "The formation energy is relative to bcc W, ferromagnetic fcc Ni and fcc Al.", "Our list of phases has no other structure of this formula, so none was compared."], "values": {"formation_energy_eV_per_atom": -0.315, "energy_above_hull_meV_per_atom": 0, "cohesive_energy_eV_per_atom": 5.07, "band_gap_eV": 0.0, "states_at_fermi_level_per_eV_per_atom": 0.24, "unenhanced_sommerfeld_coefficient_mJ_per_K2_per_mol_of_atoms": 0.56, "density_g_per_cm3": 9.5, "volume_Å3_per_atom": 11.16, "magnetic_order": "none", "formation_energy_with_spin_orbit_eV_per_atom": -0.312, "band_gap_with_spin_orbit_eV": 0.0, "states_at_fermi_level_with_spin_orbit_per_eV_per_atom": 0.25, "dimensions_of_bonding": 3, "is_polar": false, "nearest_neighbours_Å": {"Ni–Al": 2.46, "Ni–Ni": 2.5, "W–Ni": 2.51}, "neighbours": {"W": "12 Ni (8 at 2.51 and 4 at 2.52 Å) [cuboctahedron]", "Ni1": "8 Ni at 2.51 Å and 4 W at 2.52 Å [cuboctahedron]", "Ni2": "4 Al at 2.46 Å and 8 Ni (4 at 2.50 and 4 at 2.52 Å) [cuboctahedron]", "Ni3": "8 Ni (4 at 2.50 and 4 at 2.51 Å) and 4 Al at 2.52 Å [cuboctahedron]", "Ni4": "2 W at 2.51 Å, 8 Ni (4 at 2.51 and 4 at 2.52 Å) and 2 Al at 2.55 Å [cuboctahedron]", "Al": "12 Ni (4 at 2.46, 4 at 2.52 and 4 at 2.55 Å) [cuboctahedron]"}, "shortest_distances_of_other_pairs_Å": {"Al–Al": 3.38, "W–W": 3.56, "W–Al": 3.59}, "lowest_mixture_of_other_formulas": [{"formula": "WNi12Al3", "space_group": "P4/mmm", "share_of_atoms": 0.889, "formation_energy_eV_per_atom": -0.342, "structure_is_from": "Alexandria"}, {"formula": "WNi3", "space_group": "Pmmn", "share_of_atoms": 0.111, "formation_energy_eV_per_atom": -0.068, "structure_is_by_analogy": true}], "energy_above_that_mixture_meV_per_atom": -3}, "structure": {"cell": {"a": 3.561, "c": 10.563}, "sites": [["W", "1a", 0, 0, 0], ["Ni", "1c", 0.5, 0.5, 0], ["Ni", "2e", 0, 0.5, 0.5], ["Ni", "2h", 0.5, 0.5, 0.3341], ["Ni", "4i", 0, 0.5, 0.1668], ["Al", "2g", 0, 0, 0.3399]], "relaxed_in": "r²SCAN", "before_relaxation": {"source": "a calculated one, made by putting other elements into a structure from the Materials Project or the Crystallography Open Database and relaxing it with the learned potential PET-OMat", "space_group": "P4/mmm", "cell": {"a": 3.595, "c": 10.653}, "sites": [["W", "1a", 0, 0, 0], ["Ni", "1c", 0.5, 0.5, 0], ["Ni", "2e", 0, 0.5, 0.5], ["Ni", "2h", 0.5, 0.5, 0.3336], ["Ni", "4i", 0, 0.5, 0.1669], ["Al", "2g", 0, 0, 0.3398]]}}, "notes_on_the_results": {"notes": ["The relaxed crystal is itself among the listed phases, one from Alexandria.", "No lower state came from starting with parallel or opposed spins."]}, "run_times": {"relaxation_and_ground_state": ["The learned potential PET-OMat, first guess at the structure, which DFT may not use (12 atoms): 9 s on 4 vCPUs (Intel Xeon).", "r²SCAN single point, 9 runs (12 atoms): from 11 s (256 k-points, light settings) to 34 s (256 k-points, spin-polarised, light settings) on 4 vCPUs (AMD EPYC), summing to 3.1 min.", "r²SCAN single point, 2 runs (24 atoms, 128 k-points, spin-polarised, light settings): 19 to 31 s each on 16 vCPUs (AMD EPYC).", "r²SCAN relaxation (12 atoms, 288 k-points, 6 steps): 9 s on 16 vCPUs (AMD EPYC).", "r²SCAN single point with band energies (12 atoms, 324 k-points, bands at 164 k-points): 11 s on 16 vCPUs (AMD EPYC).", "r²SCAN single point with density of states (12 atoms, 128 k-points, 1,024-point k-mesh for the density of states): 19 s on 4 vCPUs (AMD EPYC).", "r²SCAN+SOC single point with density of states (12 atoms, 128 k-points, 1,024-point k-mesh for the density of states): 27 s on 16 vCPUs (AMD EPYC).", "Together these used 40 vCPU-minutes."]}}